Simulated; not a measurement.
{"series": "an adatom's exchange into the top layer, as the crystal changes (dopant: Bi; its sublattice: anion sites; face: (110); cover: none)", "what_changes": "the crystal", "about": "These values are gathered from the members' own records, and the series may have further members that aren't given here. A pair of members is compared in the methods that have both. The methods disagree on it if two put it in opposite orders, each by more than any stated margin, and it's otherwise too close to tell if one is within that margin. Signs are counted likewise. A percentage is null where the mean size is within the margin. Agreement between methods doesn't show that they're right.", "quantities": [{"quantity": "the barrier from the lowest earlier minimum on the surface to the saddle, in eV"}, {"quantity": "the largest rise on the whole way from the reactants to the products, any desorption included, in eV"}, {"quantity": "the reaction energy, in eV", "methods_and_checks": ["Plane-wave PAW DFT on slabs in the DFT code, with no zero-point terms. A learned potential proposed the structures, r²SCAN+rVV10 converged them, and any other method is a single point on those. This sort of step hasn't been checked against measurements. Where 17 of our saddles' energies from the gas were set against experiments, mostly for small molecules on silicon and metals, r²SCAN+rVV10 was off by 0.38 eV on average (70% of their mean size), and too low in 16. On the same structures the error was 0.30 eV (55%) in rev-vdW-DF2, 0.28 eV (51%) in RPBE. RPBE has no dispersion term, so can put a state that dispersion binds, as it does a large adsorbed molecule, far too high. The methods' agreement is therefore also counted without it."], "members": [{"member": "AlAs", "note": "Its own record lists a doubt. ", "r²SCAN+rVV10": 0.97, "HSE06-D3(BJ)": 0.94, "rev-vdW-DF2": 0.89, "RPBE": 0.88}, {"member": "GaAs", "note": "Its own record lists a doubt. ", "r²SCAN+rVV10": 0.73, "HSE06-D3(BJ)": 0.7, "rev-vdW-DF2": 0.61, "RPBE": 0.66}, {"member": "GaP", "note": "Its own record lists a doubt. ", "r²SCAN+rVV10": 0.9, "HSE06-D3(BJ)": 0.9, "rev-vdW-DF2": 0.75, "RPBE": 0.79}, {"member": "GaSb", "r²SCAN+rVV10": 0.25, "HSE06-D3(BJ)": 0.26, "rev-vdW-DF2": 0.21, "RPBE": 0.21}, {"member": "InAs", "r²SCAN+rVV10": 0.54, "HSE06-D3(BJ)": 0.49, "rev-vdW-DF2": 0.52, "RPBE": 0.51}, {"member": "InP", "r²SCAN+rVV10": 0.61, "HSE06-D3(BJ)": 0.56, "rev-vdW-DF2": 0.58, "RPBE": 0.58}], "agreement": {"margin": 0.03, "all methods but RPBE": {"on_each_member's_sign": {"agree": 6, "disagree": 0}, "on_each_pair's_order": {"agree": 14, "disagree": 0, "too_close_to_tell": 1}}, "all methods": {"on_each_member's_sign": {"agree": 6, "disagree": 0}, "on_each_pair's_order": {"agree": 14, "disagree": 0, "too_close_to_tell": 1}}, "HSE06-D3(BJ) against r²SCAN+rVV10": {"on_each_member's_sign": {"agree": 6, "disagree": 0}, "on_each_pair's_order": {"agree": 15, "disagree": 0}, "mean_difference": -0.025, "mean_absolute_difference_as_percent_of_the_mean_size": 4.3, "mean_absolute_difference_in_changes_between_members_as_percent_of_their_mean_size": 9.4}, "rev-vdW-DF2 against r²SCAN+rVV10": {"on_each_member's_sign": {"agree": 6, "disagree": 0}, "on_each_pair's_order": {"agree": 14, "disagree": 0, "too_close_to_tell": 1}, "mean_difference": -0.0733, "mean_absolute_difference_as_percent_of_the_mean_size": 11.0, "mean_absolute_difference_in_changes_between_members_as_percent_of_their_mean_size": 20.0}, "RPBE against r²SCAN+rVV10": {"on_each_member's_sign": {"agree": 6, "disagree": 0}, "on_each_pair's_order": {"agree": 15, "disagree": 0}, "mean_difference": -0.0617, "mean_absolute_difference_as_percent_of_the_mean_size": 9.3, "mean_absolute_difference_in_changes_between_members_as_percent_of_their_mean_size": 12.7}}}]}